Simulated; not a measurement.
{"formula": "MgZn3(CO3)4", "space_group": "R-3", "property": "electric field gradients and quadrupole couplings", "method": {"name": "r²SCAN", "program": "dft", "known_error": "In our tests on 74 crystals, 83 quadrupole couplings of various elements lay typically 10% from the measured ones, and within 25% four times in five, though small ones can be far off."}, "notes": ["The gradients are for atoms at rest. Vzz is the tensor's principal value of largest size. A coupling is the size of eQVzz/h, for the isotope's tabulated quadrupole moment Q (Stone, IAEA, INDC(NDS)-0833, 2021). A site's number counts its element's sites in the structure's order.", "The remaining notes are on the crystal's structure and ground state.", "The gap in r²SCAN is typically 20 to 30% too narrow, by our tests."], "caution": "Some of these results are doubtful; see the notes after them.", "values": {"sites": {"Mg": {"Vzz_1e21_V_per_m2": -0.5, "asymmetry": 0.0, "isotope": "25Mg", "quadrupole_coupling_size_MHz": 2.39, "highest_NQR_line_MHz": 0.717}, "Zn1": {"Vzz_1e21_V_per_m2": -1.39, "asymmetry": 0.0, "Vzz_axis": "along c", "isotope": "67Zn", "quadrupole_coupling_size_MHz": 4.1, "highest_NQR_line_MHz": 1.23}, "Zn2": {"Vzz_1e21_V_per_m2": -1.34, "asymmetry": 0.0, "Vzz_axis": "along c", "isotope": "67Zn", "quadrupole_coupling_size_MHz": 3.96, "highest_NQR_line_MHz": 1.19}, "C1": {"Vzz_1e21_V_per_m2": 2.92, "asymmetry": 0.0}, "C2": {"Vzz_1e21_V_per_m2": 3.04, "asymmetry": 0.0}, "O1": {"Vzz_1e21_V_per_m2": -12.2, "asymmetry": 0.98, "isotope": "17O", "quadrupole_coupling_size_MHz": 7.55, "highest_NQR_line_MHz": 2.0}, "O2": {"Vzz_1e21_V_per_m2": 12.3, "asymmetry": 0.94, "isotope": "17O", "quadrupole_coupling_size_MHz": 7.63, "highest_NQR_line_MHz": 2.04}}}, "structure": {"cell": {"a": 4.647, "c": 29.899}, "sites": [["Mg", "3a", 0, 0, 0], ["Zn", "3b", 0, 0, 0.5], ["Zn", "6c", 0, 0, 0.2502], ["C", "6c", 0, 0, 0.125], ["C", "6c", 0, 0, 0.375], ["O", "18f", 0.0003, 0.2767, 0.875], ["O", "18f", 0.0041, 0.7256, 0.6251]], "relaxed_in": "r²SCAN", "starting_structure": "a guess, made by putting other elements into another crystal's structure, and relaxing or resizing it with learned potentials"}, "ground_state": {"method": "r²SCAN", "program": "dft", "energy_above_hull_meV_per_atom": 0, "magnetic_order": "none"}, "notes_on_the_results": {"notes": ["Where the asymmetry is near 1, Vzz's sign and axis say little."]}, "run_times": {"this_property": ["r²SCAN single point with electric field gradients (20 atoms, 256 k-points): 5 s on 16 vCPUs (AMD EPYC)."]}}